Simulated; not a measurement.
{"formula": "Cs2TeBr6", "space_group": "Fm-3m", "property": "relaxed structure and ground state", "method": {"name": "MS2", "program": "VASP 6.6.1", "in_general": "The crystal is relaxed with density functional theory in VASP, a plane-wave PAW code, using MS2, a meta-GGA functional, with spin. DFT starts from a learned potential's guess (PET-MAD or PET-OMat) where that lies near the starting structure, and from the starting structure too where the guess goes far. A few collinear magnetic orders are tried wherever a moment survives, and the relaxation keeps the starting symmetry unless such an order lowers it. All this is at 0 K, for perfectly ordered crystals, without zero-point energy, spin–orbit coupling, a Hubbard U or long-range dispersion forces. VASP gives the energies, forces and stresses, and our own optimiser moves the atoms and the cell, with the stress corrected for the finite cutoff. In our tests, runs on one structure settled in states up to 0.17 eV per atom apart, and volumes were up to 8% too small."}, "structure": {"cell": {"a": 11.092}, "sites": [["Cs", "8c", 0.25, 0.25, 0.25], ["Te", "4a", 0, 0, 0], ["Br", "24e", 0.2446, 0, 0]], "relaxed_in": "MS2", "starting_structure": "a measured one from the Crystallography Open Database", "before_relaxation": {"space_group": "Fm-3m", "cell": {"a": 10.873}, "sites": [["Cs", "8c", 0.25, 0.25, 0.25], ["Te", "4a", 0, 0, 0], ["Br", "24e", 0.2486, 0, 0]]}}, "values": {"volume_Å3_per_atom": 37.9, "density_g_per_cm3": 4.25, "formation_energy_eV_per_atom": -1.162, "band_gap_eV": 2.22, "least_direct_gap_eV": 2.43, "magnetic_order": "none"}, "measured": ["Measured at an unlisted temperature: a = 10.873 Å (Zeitschrift für Naturforschung B 42, 1273, 1987; COD 7222860). The relaxed volume is 6.2% larger. In the measured cell, the relaxed fractional coordinates put every atom within 0.05 Å of its measured place."], "notes_on_the_results": {"notes": ["Relaxed Cs₂TeBr₆: space group Fm-3m, 9 atoms in the primitive cell, 37.90 Å³ per atom, 4.25 g/cm³", "Neighbours: Cs has 12 Br at 3.92 Å [CsBr₁₂ cuboctahedron]. Te has 6 Br at 2.71 Å [TeBr₆ octahedron]. Br has 1 Te at 2.71 Å and 4 Cs at 3.92 Å.", "Formation energy: −1.162 eV per atom, from bcc Cs (space group Im-3m), trigonal Te (space group P3_121) and solid Br₂ (space group Cmce).", "Magnetism: no moments survive from a start with parallel spins.", "Band gap (MS2): 2.22 eV, indirect, from W to L. The least direct gap is 2.43 eV, at L."]}, "run_times": {"this_calculation": ["VASP, MS2 single point (9 atoms, 16 k-points, spin-polarised, light settings): 81 s on 4 vCPUs (AMD EPYC).", "The learned potential PET-OMat, finite-difference Hessian to precondition DFT's relaxation, 2 runs (9 atoms): 10 to 12 s each on 4 vCPUs (AMD EPYC).", "VASP, MS2 relaxation, 2 runs (9 atoms, 3 steps): 2.5 min (16 k-points) and 3.7 min (4×4×4 k-mesh) on 4 vCPUs.", "VASP, MS2 single point with band energies (9 atoms, 3×3×3 k-mesh, bands at 33 k-points): 6.0 min on 4 vCPUs (AMD EPYC).", "Together these used 56 vCPU-minutes."]}}